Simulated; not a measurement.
{"series": "A molecule breaks one of a surface atom's bonds (the etchant: HF; the proton's relay: NH₃; the surface: β-Si₃N₄(0001) with 6.0 OH and 6.0 NH per nm²; the site: 1; the atom's end groups at first: F; the kind of bond: one to the solid; the earlier steps' gas: HF)", "what_changes": "the number of earlier steps on that atom, and where an atom has unlike bonds the one that breaks", "about": "These values are gathered from the members' own records, and the series may have further members that aren't given here. A pair of members is compared in the methods that have both. The methods disagree on it if two put it in opposite orders, each by more than any stated margin, and it's otherwise too close to tell if one is within that margin. Signs are counted likewise. A percentage is null where the mean size is within the margin. Agreement between methods doesn't show that they're right.", "quantities": [{"quantity": "the barrier from the lowest earlier minimum on the surface to the saddle, in eV"}, {"quantity": "the largest rise on the whole way from the reactants to the products, any desorption included, in eV", "methods_and_checks": [{"for": ["0, (*N)₂(*NH)SiF, bond to *N (a back bond)", "2, (*N)SiF₃, bond to *N (a back bond)"], "about": "Plane-wave PAW DFT on slabs in VASP 6.6.1, with no zero-point terms. A learned potential proposed the structures, r²SCAN+rVV10 converged them, and any other method is a single point on those. Where 17 saddles from the same search were set against experiments, mostly for small molecules on silicon and metals, r²SCAN+rVV10's energy from the gas was off by 0.38 eV on average (70% of their mean size), and too low in 16. Against seven measured activation energies of eliminations from silanes, halodisilanes and germanes in the gas, r²SCAN+rVV10 with zero-point terms was off by 0.18 eV on average (8%), and missed our mark on the changes between like reactions (0.28 eV off, or about 100% of their mean size). On those molecules ωB97M-V (7%) and CCSD(T) (5%) met our marks. The highest step of one atom's removal didn't predict the measured activation energies of eight whole etches of Si and SiO₂, and missed our mark. Three of those, all by halogens or their atoms, had a stage for which no path to a stable product was found, and the other five were off by 0.8 eV on average (about 80%). These checks, and any counts of repeated searches, are from calculations in our DFT code, another code. The quickest 26 of 28 steps that were searched afresh in both codes had the same sort of outcome, though in one a search found only a part of the path. Their r²SCAN+rVV10 barriers and other energies differed by a mean 0.018 eV (under 2%), and by at most 0.05 eV but for two reaction energies (0.13 and 0.28 eV), whose searches probably found different products. The other 2 weren't compared. RPBE has no dispersion term, so can put a state that dispersion binds, as it does a large adsorbed molecule, far too high. The methods' agreement is therefore also counted without it. A value “on a cluster” is a hybrid's on the slab, corrected to the named method on a cluster that is cut from it, and so isn't independent of that hybrid's."}, {"for": ["1, (*N)₂SiF₂, bond to *N (a back bond)"], "about": "Plane-wave PAW DFT on slabs in VASP 6.6.1, with no zero-point terms. A learned potential proposed the structures, r²SCAN+rVV10 converged them, and any other method is a single point on those. Where 17 saddles from the same search were set against experiments, mostly for small molecules on silicon and metals, r²SCAN+rVV10's energy from the gas was off by 0.38 eV on average (70% of their mean size), and too low in 16. Against seven measured activation energies of eliminations from silanes, halodisilanes and germanes in the gas, r²SCAN+rVV10 with zero-point terms was off by 0.18 eV on average (8%), and missed our mark on the changes between like reactions (0.28 eV off, or about 100% of their mean size). On those molecules ωB97M-V (7%) and CCSD(T) (5%) met our marks. The highest step of one atom's removal didn't predict the measured activation energies of eight whole etches of Si and SiO₂, and missed our mark. Three of those, all by halogens or their atoms, had a stage for which no path to a stable product was found, and the other five were off by 0.8 eV on average (about 80%). These checks, and any counts of repeated searches, are from calculations in our DFT code, another code. The quickest 26 of 28 steps that were searched afresh in both codes had the same sort of outcome, though in one a search found only a part of the path. Their r²SCAN+rVV10 barriers and other energies differed by a mean 0.018 eV (under 2%), and by at most 0.05 eV but for two reaction energies (0.13 and 0.28 eV), whose searches probably found different products. The other 2 weren't compared. RPBE has no dispersion term, so can put a state that dispersion binds, as it does a large adsorbed molecule, far too high. The methods' agreement is therefore also counted without it."}], "agreement": {"margin": 0.03, "all methods but CCSD(T) on a cluster and RPBE and ωB97M-V on a cluster": {"on_each_pair's_order": {"agree": 2, "disagree": 1}}, "all methods": {"on_each_pair's_order": {"agree": 2, "disagree": 1}}, "HSE06-D3(BJ) against r²SCAN+rVV10": {"on_each_pair's_order": {"agree": 2, "disagree": 0, "too_close_to_tell": 1}, "mean_difference": 0.0267, "mean_absolute_difference_as_percent_of_the_mean_size": 2.2}, "rev-vdW-DF2 against r²SCAN+rVV10": {"on_each_pair's_order": {"agree": 2, "disagree": 1}, "mean_difference": 0.01, "mean_absolute_difference_as_percent_of_the_mean_size": 6.3}, "RPBE against r²SCAN+rVV10": {"on_each_pair's_order": {"agree": 3, "disagree": 0}, "mean_difference": 0.17, "mean_absolute_difference_as_percent_of_the_mean_size": 11.1}, "ωB97M-V on a cluster against r²SCAN+rVV10": {"on_each_pair's_order": {"agree": 1, "disagree": 0}, "mean_difference": -0.115, "mean_absolute_difference_as_percent_of_the_mean_size": 8.1}}}, {"quantity": "the saddle's energy from the gas, in eV", "methods_and_checks": [{"for": ["0, (*N)₂(*NH)SiF, bond to *N (a back bond)", "2, (*N)SiF₃, bond to *N (a back bond)"], "about": "Plane-wave PAW DFT on slabs in VASP 6.6.1, with no zero-point terms. A learned potential proposed the structures, r²SCAN+rVV10 converged them, and any other method is a single point on those. Where 17 saddles from the same search were set against experiments, mostly for small molecules on silicon and metals, r²SCAN+rVV10's energy from the gas was off by 0.38 eV on average (70% of their mean size), and too low in 16. Against seven measured activation energies of eliminations from silanes, halodisilanes and germanes in the gas, r²SCAN+rVV10 with zero-point terms was off by 0.18 eV on average (8%), and missed our mark on the changes between like reactions (0.28 eV off, or about 100% of their mean size). On those molecules ωB97M-V (7%) and CCSD(T) (5%) met our marks. The highest step of one atom's removal didn't predict the measured activation energies of eight whole etches of Si and SiO₂, and missed our mark. Three of those, all by halogens or their atoms, had a stage for which no path to a stable product was found, and the other five were off by 0.8 eV on average (about 80%). These checks, and any counts of repeated searches, are from calculations in our DFT code, another code. The quickest 26 of 28 steps that were searched afresh in both codes had the same sort of outcome, though in one a search found only a part of the path. Their r²SCAN+rVV10 barriers and other energies differed by a mean 0.018 eV (under 2%), and by at most 0.05 eV but for two reaction energies (0.13 and 0.28 eV), whose searches probably found different products. The other 2 weren't compared. RPBE has no dispersion term, so can put a state that dispersion binds, as it does a large adsorbed molecule, far too high. The methods' agreement is therefore also counted without it. A value “on a cluster” is a hybrid's on the slab, corrected to the named method on a cluster that is cut from it, and so isn't independent of that hybrid's."}, {"for": ["1, (*N)₂SiF₂, bond to *N (a back bond)"], "about": "Plane-wave PAW DFT on slabs in VASP 6.6.1, with no zero-point terms. A learned potential proposed the structures, r²SCAN+rVV10 converged them, and any other method is a single point on those. Where 17 saddles from the same search were set against experiments, mostly for small molecules on silicon and metals, r²SCAN+rVV10's energy from the gas was off by 0.38 eV on average (70% of their mean size), and too low in 16. Against seven measured activation energies of eliminations from silanes, halodisilanes and germanes in the gas, r²SCAN+rVV10 with zero-point terms was off by 0.18 eV on average (8%), and missed our mark on the changes between like reactions (0.28 eV off, or about 100% of their mean size). On those molecules ωB97M-V (7%) and CCSD(T) (5%) met our marks. The highest step of one atom's removal didn't predict the measured activation energies of eight whole etches of Si and SiO₂, and missed our mark. Three of those, all by halogens or their atoms, had a stage for which no path to a stable product was found, and the other five were off by 0.8 eV on average (about 80%). These checks, and any counts of repeated searches, are from calculations in our DFT code, another code. The quickest 26 of 28 steps that were searched afresh in both codes had the same sort of outcome, though in one a search found only a part of the path. Their r²SCAN+rVV10 barriers and other energies differed by a mean 0.018 eV (under 2%), and by at most 0.05 eV but for two reaction energies (0.13 and 0.28 eV), whose searches probably found different products. The other 2 weren't compared. RPBE has no dispersion term, so can put a state that dispersion binds, as it does a large adsorbed molecule, far too high. The methods' agreement is therefore also counted without it."}]}, {"quantity": "the adsorption energy, in eV", "methods_and_checks": [{"for": ["0, (*N)₂(*NH)SiF, bond to *N (a back bond)", "2, (*N)SiF₃, bond to *N (a back bond)"], "about": "Plane-wave PAW DFT on slabs in VASP 6.6.1, with no zero-point terms. A learned potential proposed the structures, r²SCAN+rVV10 converged them, and any other method is a single point on those. Where 17 saddles from the same search were set against experiments, mostly for small molecules on silicon and metals, r²SCAN+rVV10's energy from the gas was off by 0.38 eV on average (70% of their mean size), and too low in 16. Against seven measured activation energies of eliminations from silanes, halodisilanes and germanes in the gas, r²SCAN+rVV10 with zero-point terms was off by 0.18 eV on average (8%), and missed our mark on the changes between like reactions (0.28 eV off, or about 100% of their mean size). On those molecules ωB97M-V (7%) and CCSD(T) (5%) met our marks. The highest step of one atom's removal didn't predict the measured activation energies of eight whole etches of Si and SiO₂, and missed our mark. Three of those, all by halogens or their atoms, had a stage for which no path to a stable product was found, and the other five were off by 0.8 eV on average (about 80%). These checks, and any counts of repeated searches, are from calculations in our DFT code, another code. The quickest 26 of 28 steps that were searched afresh in both codes had the same sort of outcome, though in one a search found only a part of the path. Their r²SCAN+rVV10 barriers and other energies differed by a mean 0.018 eV (under 2%), and by at most 0.05 eV but for two reaction energies (0.13 and 0.28 eV), whose searches probably found different products. The other 2 weren't compared. RPBE has no dispersion term, so can put a state that dispersion binds, as it does a large adsorbed molecule, far too high. The methods' agreement is therefore also counted without it. A value “on a cluster” is a hybrid's on the slab, corrected to the named method on a cluster that is cut from it, and so isn't independent of that hybrid's."}, {"for": ["1, (*N)₂SiF₂, bond to *N (a back bond)"], "about": "Plane-wave PAW DFT on slabs in VASP 6.6.1, with no zero-point terms. A learned potential proposed the structures, r²SCAN+rVV10 converged them, and any other method is a single point on those. Where 17 saddles from the same search were set against experiments, mostly for small molecules on silicon and metals, r²SCAN+rVV10's energy from the gas was off by 0.38 eV on average (70% of their mean size), and too low in 16. Against seven measured activation energies of eliminations from silanes, halodisilanes and germanes in the gas, r²SCAN+rVV10 with zero-point terms was off by 0.18 eV on average (8%), and missed our mark on the changes between like reactions (0.28 eV off, or about 100% of their mean size). On those molecules ωB97M-V (7%) and CCSD(T) (5%) met our marks. The highest step of one atom's removal didn't predict the measured activation energies of eight whole etches of Si and SiO₂, and missed our mark. Three of those, all by halogens or their atoms, had a stage for which no path to a stable product was found, and the other five were off by 0.8 eV on average (about 80%). These checks, and any counts of repeated searches, are from calculations in our DFT code, another code. The quickest 26 of 28 steps that were searched afresh in both codes had the same sort of outcome, though in one a search found only a part of the path. Their r²SCAN+rVV10 barriers and other energies differed by a mean 0.018 eV (under 2%), and by at most 0.05 eV but for two reaction energies (0.13 and 0.28 eV), whose searches probably found different products. The other 2 weren't compared. RPBE has no dispersion term, so can put a state that dispersion binds, as it does a large adsorbed molecule, far too high. The methods' agreement is therefore also counted without it."}], "agreement": {"margin": 0.03, "all methods but CCSD(T) on a cluster and RPBE and ωB97M-V on a cluster": {"on_each_pair's_order": {"agree": 3, "disagree": 0}}, "all methods": {"on_each_pair's_order": {"agree": 3, "disagree": 0}}, "HSE06-D3(BJ) against r²SCAN+rVV10": {"on_each_pair's_order": {"agree": 3, "disagree": 0}, "mean_difference": 0.153, "mean_absolute_difference_as_percent_of_the_mean_size": 8.9}, "rev-vdW-DF2 against r²SCAN+rVV10": {"on_each_pair's_order": {"agree": 3, "disagree": 0}, "mean_difference": 0.0867, "mean_absolute_difference_as_percent_of_the_mean_size": 5.0}, "RPBE against r²SCAN+rVV10": {"on_each_pair's_order": {"agree": 3, "disagree": 0}, "mean_difference": 0.833, "mean_absolute_difference_as_percent_of_the_mean_size": 48.4}, "ωB97M-V on a cluster against r²SCAN+rVV10": {"on_each_pair's_order": {"agree": 1, "disagree": 0}, "mean_difference": 0.275, "mean_absolute_difference_as_percent_of_the_mean_size": 16.9}}}, {"quantity": "the reaction energy, in eV", "methods_and_checks": [{"for": ["0, (*N)₂(*NH)SiF, bond to *N (a back bond)", "2, (*N)SiF₃, bond to *N (a back bond)"], "about": "Plane-wave PAW DFT on slabs in VASP 6.6.1, with no zero-point terms. A learned potential proposed the structures, r²SCAN+rVV10 converged them, and any other method is a single point on those. Where 17 saddles from the same search were set against experiments, mostly for small molecules on silicon and metals, r²SCAN+rVV10's energy from the gas was off by 0.38 eV on average (70% of their mean size), and too low in 16. Against seven measured activation energies of eliminations from silanes, halodisilanes and germanes in the gas, r²SCAN+rVV10 with zero-point terms was off by 0.18 eV on average (8%), and missed our mark on the changes between like reactions (0.28 eV off, or about 100% of their mean size). On those molecules ωB97M-V (7%) and CCSD(T) (5%) met our marks. The highest step of one atom's removal didn't predict the measured activation energies of eight whole etches of Si and SiO₂, and missed our mark. Three of those, all by halogens or their atoms, had a stage for which no path to a stable product was found, and the other five were off by 0.8 eV on average (about 80%). These checks, and any counts of repeated searches, are from calculations in our DFT code, another code. The quickest 26 of 28 steps that were searched afresh in both codes had the same sort of outcome, though in one a search found only a part of the path. Their r²SCAN+rVV10 barriers and other energies differed by a mean 0.018 eV (under 2%), and by at most 0.05 eV but for two reaction energies (0.13 and 0.28 eV), whose searches probably found different products. The other 2 weren't compared. RPBE has no dispersion term, so can put a state that dispersion binds, as it does a large adsorbed molecule, far too high. The methods' agreement is therefore also counted without it. A value “on a cluster” is a hybrid's on the slab, corrected to the named method on a cluster that is cut from it, and so isn't independent of that hybrid's."}, {"for": ["1, (*N)₂SiF₂, bond to *N (a back bond)"], "about": "Plane-wave PAW DFT on slabs in VASP 6.6.1, with no zero-point terms. A learned potential proposed the structures, r²SCAN+rVV10 converged them, and any other method is a single point on those. Where 17 saddles from the same search were set against experiments, mostly for small molecules on silicon and metals, r²SCAN+rVV10's energy from the gas was off by 0.38 eV on average (70% of their mean size), and too low in 16. Against seven measured activation energies of eliminations from silanes, halodisilanes and germanes in the gas, r²SCAN+rVV10 with zero-point terms was off by 0.18 eV on average (8%), and missed our mark on the changes between like reactions (0.28 eV off, or about 100% of their mean size). On those molecules ωB97M-V (7%) and CCSD(T) (5%) met our marks. The highest step of one atom's removal didn't predict the measured activation energies of eight whole etches of Si and SiO₂, and missed our mark. Three of those, all by halogens or their atoms, had a stage for which no path to a stable product was found, and the other five were off by 0.8 eV on average (about 80%). These checks, and any counts of repeated searches, are from calculations in our DFT code, another code. The quickest 26 of 28 steps that were searched afresh in both codes had the same sort of outcome, though in one a search found only a part of the path. Their r²SCAN+rVV10 barriers and other energies differed by a mean 0.018 eV (under 2%), and by at most 0.05 eV but for two reaction energies (0.13 and 0.28 eV), whose searches probably found different products. The other 2 weren't compared. RPBE has no dispersion term, so can put a state that dispersion binds, as it does a large adsorbed molecule, far too high. The methods' agreement is therefore also counted without it."}], "agreement": {"margin": 0.03, "all methods but RPBE": {"on_each_pair's_order": {"agree": 3, "disagree": 0}}, "all methods": {"on_each_pair's_order": {"agree": 3, "disagree": 0}}, "HSE06-D3(BJ) against r²SCAN+rVV10": {"on_each_pair's_order": {"agree": 3, "disagree": 0}, "mean_difference": 0.163, "mean_absolute_difference_as_percent_of_the_mean_size": 17.4}, "rev-vdW-DF2 against r²SCAN+rVV10": {"on_each_pair's_order": {"agree": 3, "disagree": 0}, "mean_difference": 0.12, "mean_absolute_difference_as_percent_of_the_mean_size": 12.8}, "RPBE against r²SCAN+rVV10": {"on_each_pair's_order": {"agree": 3, "disagree": 0}, "mean_difference": -0.00333, "mean_absolute_difference_as_percent_of_the_mean_size": 31.0}}}]}